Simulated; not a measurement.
{"formula": "CaPdZn", "space_group": "P-62m", "property": "orbital make-up of the electronic states", "method": {"name": "r²SCAN, with Löwdin's projections of the states", "program": "our DFT code", "known_error": "In our tests on 61 crystals, our DFT code and VASP agreed within 0.05 eV on a centre and 1 point on a share nine times in ten, but another choice of orbitals often changes a share by 10 to 60% of itself, and typically moves a centre by 0.1 eV, or by 0.3 for an early metal's d and 0.7 for a metal's p."}, "notes": ["Our DFT code projects the states on free atoms' orbitals, made orthogonal by Löwdin's method, and our own script averages over energy, so counts and shares are approximate.", "A shell's centre is the mean energy of the middle 80% of its filled states, over all its element's atoms, and its marks are the means around their 10% and 90% points. Its count includes its share of the bonds, so a formally empty shell has one too.", "In our tests against measurement (in arXiv:1505.05245 and arXiv:2007.11150), r²SCAN put the d states of Zn and Cd 1.6 to 3.2 eV too high.", "Energies are from the Fermi level, and states are counted down to −12 eV, or −17 for Zn 3d. A shell may have gaps between its marks, so its centre is a mean and needn't be a level. Weight in a distant band can pull a mark far out, and the centre too.", "Densities of states are of both spins, and are converged to about 5%, except beside narrow peaks and in dips. Those at the Fermi level are averaged over about 0.1 eV, so beside a steep edge they take in its tail.", "The empty d shell of Ca is projected on for the shares, and not for the counts.", "The d shell of Ca is wide enough to take in part of the neighbours' states, so its weight at the Fermi level can be too high."], "caution": "Some of these results are doubtful; see the notes after them.", "structure": {"cell": {"a": 7.084, "c": 4.102}, "sites": [["Ca", "3f", 0.4132, 0, 0], ["Pd", "1a", 0, 0, 0], ["Pd", "2d", "1/3", "2/3", 0.5], ["Zn", "3g", 0.7596, 0, 0.5]], "relaxed_in": "r²SCAN", "starting_structure": "a calculated one from the Open Quantum Materials Database"}, "values": {"filled_shells": {"Pd 4d": {"electrons_per_atom": 9.7, "centre_eV": -3.13, "lower_mark_eV": -4.0, "upper_mark_eV": -2.5}, "Zn 3d": {"electrons_per_atom": 10.0, "centre_eV": -7.28, "lower_mark_eV": -7.5, "upper_mark_eV": -7.1}}, "states_at_the_fermi_level_per_eV_per_atom": 0.34, "mean_states_per_eV_per_atom_in_ranges_from_the_fermi_level": {"−1.5 to 0 eV": 0.32, "−0.3 to 0 eV": 0.32, "0 to 0.3 eV": 0.37, "0 to 1.5 eV": 0.53}, "shares_at_the_fermi_level_percent": {"Ca 3d": 28, "Pd 4d": 9, "Zn 3d": 1, "the rest": 62}, "states_at_the_fermi_level_per_eV_per_atom_of_its_element": {"Ca 3d": 0.28, "Pd 4d": 0.093, "Zn 3d": 0.005}}, "ground_state": {"method": "r²SCAN", "program": "our DFT code", "energy_above_hull_meV_per_atom": 36, "magnetic_order": "none"}, "notes_on_the_results": {"notes": ["Within 1.5 eV of the Fermi level the density of states, per eV and atom and averaged over about 0.1 eV, is highest (0.78) at +0.95 eV. Within 1.5 eV of the Fermi level it is lowest (0.18) at −1.45 eV.", "The rest of the states lies in shells that aren't named, such as most elements' outer s, or in no orbital, as between the atoms. At the Fermi level it is so large that the named shells are a poor description. Most metals' empty p shells aren't projected on, so their neighbours' counts and shares take in part of that weight.", "The remaining notes are on the crystal's structure and ground state.", "The crystal lies 36 meV per atom above another structure of this formula, one from the Materials Project in space group Pnma."]}, "run_times": {"this_property": ["Our DFT code, r²SCAN single point with density of states, 2 runs (9 atoms, 324 k-points, 1,936-point k-mesh for the density of states): 19 to 24 s each on 16 vCPUs.", "Of these, the runs added for the analysis of the shells (methods run: r²SCAN) used 5.1 vCPU-minutes.", "Of these, the runs added for the analysis of the Fermi level (methods run: r²SCAN) used 6.4 vCPU-minutes.", "A calculation may also rest on runs that weren't added for it."]}}